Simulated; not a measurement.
{"formula": "GaV4Se8", "space_group": "F-43m", "property": "relaxed structure and ground state", "method": {"name": "PBE", "program": "VASP 6.6.1", "in_general": "The crystal is relaxed with density functional theory in VASP, a plane-wave PAW code, using PBE, a GGA functional, with spin. DFT starts from a learned potential's guess (PET-MAD or PET-OMat) where that lies near the starting structure, and from the starting structure too where the guess goes far. A few collinear magnetic orders are tried wherever a moment survives, and the relaxation keeps the starting symmetry unless such an order lowers it. All this is at 0 K, for perfectly ordered crystals, without zero-point energy, spin–orbit coupling, a Hubbard U or long-range dispersion forces. VASP gives the energies, forces and stresses, and our own optimiser moves the atoms and the cell, with the stress corrected for the finite cutoff.", "caveats": ["The ground state's runs didn't search the filling of the open d or f shell, so a state of lower energy, perhaps with a gap, may have been missed."]}, "notes": ["The V ions lie on a symmetry axis with their d level partly filled, and no run started from a Jahn–Teller distortion that alternates from ion to ion. So PBE could have missed a gap that needs such a distortion, or an order of the orbitals or charges."], "structure": {"cell": {"a": 10.24}, "sites": [["Ga", "4a", 0, 0, 0], ["V", "16e", 0.3963, 0.3963, 0.3963], ["Se", "16e", 0.1378, 0.1378, 0.1378], ["Se", "16e", 0.6312, 0.6312, 0.6312]], "relaxed_in": "PBE", "starting_structure": "a measured one from the Crystallography Open Database", "before_relaxation": {"space_group": "F-43m", "cell": {"a": 10.135}, "sites": [["Ga", "4a", 0, 0, 0], ["V", "16e", 0.3966, 0.3966, 0.3966], ["Se", "16e", 0.1363, 0.1363, 0.1363], ["Se", "16e", 0.6322, 0.6322, 0.6322]]}}, "values": {"volume_Å3_per_atom": 20.65, "density_g_per_cm3": 5.6, "formation_energy_eV_per_atom": -0.735, "band_gap_eV": 0.0, "magnetic_order": "ferromagnetic", "net_spin_moment_μB_per_formula_unit": 5.0, "largest_atomic_spin_moment_μB": 1.17}, "measured": ["Measured at an unlisted temperature: a = 10.135 Å (Haeuseler et al., International Journal of Inorganic Materials 3, 409, 2001; COD 1526225). The relaxed volume is 3.1% larger. In the measured cell, the relaxed fractional coordinates put every atom within 0.03 Å of its measured place."], "notes_on_the_results": {"notes": ["Relaxed GaV₄Se₈: space group F-43m, 13 atoms in the primitive cell, 20.65 Å³ per atom, 5.60 g/cm³", "Neighbours: Ga has 4 Se at 2.44 Å [GaSe₄ tetrahedron]. V has 6 Se (3 at 2.44 and 3 at 2.69 Å) and 3 V at 3.00 Å [VSe₆ octahedron, uneven bonds, angles 74 to 102°]. Se1 has 1 Ga at 2.44 Å and 3 V at 2.69 Å. Se2 has 3 V at 2.44 Å.", "Formation energy: −0.735 eV per atom, from α-Ga (space group Cmce), bcc V (space group Im-3m) and trigonal Se (space group P3_121).", "Magnetism: ferromagnetic, with a net moment of 5.00 μB per formula unit (μ₀M = 0.217 T). The moments within atomic spheres, whose radii are about 0.4 of each atom's shortest bond and so grow with it, are V 1.17, Se1 −0.05, Se2 −0.07 μB.", "This is the lowest state found from six collinear starts. On the structure relaxed from parallel spins, rougher runs with fewer k-points give the states these energies in meV per V, by the share of V–V pairs that are opposed: parallel, 0; none at 3.00 Å, 2/3 at 4.24 Å and 2/3 at 6.30 Å, +12.0; 2/3 at 3.00 Å, none at 4.24 Å and 2/3 at 6.30 Å (0.9 μB on V), +63; 2/3 at 3.00 Å, 2/3 at 4.24 Å and 2/3 at 6.30 Å (0.8 μB on V), +66. With the full k-points, and relaxed only where that promised a gain, the best other state lies 11.9 meV per V higher. The list leaves out further states, from +67 up.", "Band gap (PBE): none, as the valence and conduction bands overlap, by at least 0.09 eV. The density of states at the Fermi level, averaged over about 0.1 eV, is 0.13 per eV per atom. Its spin polarisation is 100%, in favour of the minority spin. It is a half-metal: the majority spin has a gap of 0.78 eV, with the Fermi level 0.32 eV above the gap's lower edge."]}, "run_times": {"this_calculation": ["VASP, PBE single point, 7 runs (13 atoms): from 33 s (5×5×5 k-mesh, light settings) to 3.6 min (108 k-points, spin-polarised, light settings) on 16 vCPUs (AMD EPYC), summing to 14 min.", "VASP, PBE single point, 5 runs (26 atoms, spin-polarised): from 2.5 min (54 k-points, light settings) to 9.1 min (108 k-points) on 32 vCPUs, summing to 25 min.", "The learned potential PET-OMat, finite-difference Hessian to precondition DFT's relaxation, 3 runs (13 atoms): 12 to 13 s each on 4 vCPUs (AMD EPYC), summing to 38 s.", "VASP, PBE relaxation, 3 runs (13 atoms): from 2.2 min (4×4×4 k-mesh, 4 steps) to 4.4 min (5×5×5 k-mesh, spin-polarised, 3 steps) on 16 vCPUs (AMD EPYC), summing to 10 min.", "VASP, PBE single point with band energies (13 atoms, 6×6×6 k-mesh, bands at 80 k-points, spin-polarised): 12 min on 16 vCPUs (AMD EPYC).", "Together these used 23 vCPU-hours."]}}